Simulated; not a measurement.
{"formula": "La3Pt2CuIn3", "space_group": "P-62m", "property": "phonon-limited electrical resistivity", "method": {"name": "Harmonic phonons and their coupling to the electrons by linear response in r²SCAN, without spin–orbit coupling, and then the Boltzmann equation, whose result our own script scales to the converged plasma energy", "program": "dft", "known_error": "In our tests it gave 0.35 to 1.6 times the measured resistivities of 37 compounds, and typically 0.85 times."}, "notes": ["The mesh of phonons stands for a supercell 12 Å wide. The electrons' smearing of 0.4 eV, with which the phonons were calculated, can hide a weak charge-density wave. For the sums over the Fermi surface, the phonons and their coupling were interpolated onto a much denser mesh.", "The resistivity that is given without an axis is the inverse of the conductivity's mean over directions, the mean free path is a mean too, and the plasma energy a root mean square.", "Spin–orbit coupling is left out, which may matter with Pt.", "In our tests on 20 superconductors, λ in r²SCAN was typically 1.5 times the value inferred from experiment."], "caution": "Some of these results are doubtful; see the notes after them.", "structure": {"cell": {"a": 7.811, "c": 4.057}, "sites": [["La", "3f", 0.4192, 0, 0], ["Pt", "2d", "1/3", "2/3", 0.5], ["Cu", "1a", 0, 0, 0], ["In", "3g", 0.7595, 0, 0.5]], "relaxed_in": "r²SCAN", "starting_structure": "a calculated one from the Open Quantum Materials Database"}, "values": {"resistivity_300K_microohm_cm": 42, "resistivity_by_axis_300K_microohm_cm": {"a": 77, "c": 22}, "resistivity_rise_300K_percent_per_K": 0.34, "resistivity_77K_microohm_cm": 8.6, "resistivity_of_8nm_wire_along_best_of_three_axes_300K_microohm_cm": 28, "current_weighted_mean_free_path_300K_nm": 5.5, "drude_lifetime_300K_fs": 9.7, "electronic_thermal_conductivity_by_wiedemann_franz_300K_W_per_m_K": 18, "plasma_energy_eV": 3.5, "plasma_energy_by_axis_eV": {"a": 2.5, "c": 4.9}, "root_mean_square_fermi_speed_1e6_m_per_s": 0.46, "states_of_both_spins_at_fermi_level_per_eV_per_atom": 0.52, "electron_phonon_coupling_lambda": 0.4, "transport_electron_phonon_coupling": 0.43, "phonon_energy_below_which_half_of_the_transport_coupling_lies_meV": 9.9, "phonon_energy_below_which_half_of_the_resistivity_at_77K_lies_meV": 9.5}, "ground_state": {"method": "r²SCAN", "program": "dft", "energy_above_hull_meV_per_atom": 0, "magnetic_order": "none"}, "notes_on_the_results": {"notes": ["The values aren't for the structure given, but for the one to which it relaxes again in r²SCAN, where its volume is 0.2% smaller and its cell's proportions change by 2%.", "In μΩ cm, the resistivity is 1207 times the transport coupling, λ_tr, over the square of the plasma energy in eV, times 0.98 for how fully 300 K excites the phonons, and times 0.98 for the rest: the current favours the states that scatter least, and the bands change within kT of the Fermi level. The rise with temperature and the value at 77 K are by Ziman's formula, which at 77 K lay 10 to 80% above the full Boltzmann equation in our tests.", "The wire is a square one along c, the best of three directions at right angles, whose walls scatter every electron diffusely. Wires in other directions may differ: in our two tests on cubic metals, they gave up to 7% more in NiAl, and about twice as much in ReO₃.", "The mean free path isn't scaled to the converged plasma energy, and its convergence with the mesh for the Fermi surface wasn't checked. With an eighth of the points on the mesh for the Fermi surface, the resistivity comes out within 1%, and the wire's differs by 1%. The full mesh's density of states is within 3% of the converged one. The phonons' own mesh wasn't refined. At q = (0, 0, 0.5) and q = (0.5, 0, 0.5) in the reciprocal axes of the cell that is given, where a distortion would double the primitive cell, the phonons are merely interpolated, so an instability there could be missed."]}, "run_times": {"this_property": ["r²SCAN single point, 2 runs (9 atoms): 13 s (54 k-points) and 37 s (588 k-points) on 4 vCPUs (Intel Xeon).", "r²SCAN relaxation (9 atoms, 225 k-points, 6 steps): 53 s on 4 vCPUs (Intel Xeon).", "r²SCAN DFPT electron–phonon coupling with its ground state, Boltzmann resistivity and Eliashberg equations (9 atoms, 324 k-points, 12-point q-mesh, 6,144-point fine k- and q-mesh): 11 min on 60 vCPUs (Intel Xeon).", "Together these used 11 vCPU-hours."]}}